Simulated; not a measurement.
{"formula": "BiP3O9", "space_group": "C222_1", "property": "Seebeck coefficient against doping and temperature", "of": {"carriers": "holes"}, "method": {"name": "Boltzmann equation at a constant relaxation time, on r²SCAN's bands with spin–orbit coupling", "program": "The DFT code and BoltzTraP2 26.3.1", "known_error": "In our only tests with gaps over 1 eV in r²SCAN, on three oxides and TiCoSb, whose gaps reach 2.2 eV, it fell short of all 14 measured coefficients, typically by a third."}, "notes": ["BoltzTraP2 interpolated the bands from 118 k-points that symmetry leaves distinct, and misses further points near the edges by about 1 meV.", "Each mass is that of one parabolic band with as many holes and the same conductivity or Seebeck coefficient.", "The values without an axis are for grains of all orientations side by side.", "While one sign of carrier conducts, the coefficient depends on how the relaxation time changes with energy, and not on its length. The second set of values has scattering in proportion to the density of states, which in doped crystals missed measurements by more, nearly always falling short, and sometimes had the wrong sign.", "Doping only moves the Fermi level in the static crystal's bands, which is crude at 10²¹ per cm³. Phonon drag and polarons are left out, and whether the crystal can be so doped or so heated isn't calculated.", "The remaining notes are on the crystal's structure and ground state.", "With spin–orbit coupling a gap in r²SCAN is usually too narrow, so it needn't be nearer the real one than the gap without."], "caution": "Some of these results are doubtful; see the notes after them.", "values": {"net_doping_per_cm3": [1e+18, 1e+19, 1e+20, 1e+21], "seebeck_coefficient_microvolt_per_K": {"300 K": [814, 616, 418, 217], "600 K": [831, 633, 434, 231], "900 K": [842, 644, 445, 243]}, "seebeck_coefficient_with_scattering_by_density_of_states_microvolt_per_K": {"300 K": [809, 611, 414, 226], "600 K": [867, 668, 470, 271], "900 K": [877, 678, 480, 278]}, "seebeck_coefficient_by_axis_microvolt_per_K": {"a": {"300 K": [805, 607, 408, 206], "600 K": [820, 622, 423, 220], "900 K": [834, 636, 437, 235]}, "b": {"300 K": [827, 628, 430, 231], "600 K": [843, 645, 446, 243], "900 K": [849, 651, 452, 250]}, "c": {"300 K": [815, 617, 418, 219], "600 K": [830, 632, 433, 230], "900 K": [843, 645, 446, 244]}}, "conductivity_over_relaxation_time_1e18_per_ohm_m_s": {"300 K": [0.0031, 0.03, 0.3, 3.0], "600 K": [0.0024, 0.024, 0.24, 2.3], "900 K": [0.0019, 0.019, 0.19, 1.9]}, "conductivity_over_relaxation_time_by_axis_1e18_per_ohm_m_s": {"a": {"300 K": [0.0046, 0.045, 0.45, 4.4], "600 K": [0.0033, 0.033, 0.33, 3.1], "900 K": [0.0025, 0.025, 0.25, 2.4]}, "b": {"300 K": [0.0034, 0.034, 0.34, 3.4], "600 K": [0.003, 0.03, 0.29, 2.9], "900 K": [0.0025, 0.025, 0.25, 2.4]}, "c": {"300 K": [0.0012, 0.012, 0.12, 1.2], "600 K": [0.00096, 0.0095, 0.095, 0.92], "900 K": [0.00077, 0.0077, 0.077, 0.74]}}, "fermi_level_below_the_valence_band_top_eV": {"300 K": [-0.19, -0.13, -0.07, 0.0], "600 K": [-0.42, -0.3, -0.18, -0.06], "900 K": [-0.66, -0.48, -0.3, -0.11]}, "conductivity_mass_in_electron_masses": {"300 K": [9.2, 9.2, 9.3, 9.5], "600 K": [12, 12, 12, 12], "900 K": [15, 15, 15, 15]}, "seebeck_mass_in_electron_masses": {"300 K": [12, 12, 12, 11], "600 K": [6.8, 6.8, 6.8, 6.2], "900 K": [5.0, 5.0, 4.9, 4.6]}, "highest_power_factor_over_relaxation_time_1e10_W_per_m_K2_s": {"300 K": 14, "600 K": 12, "900 K": 11}, "doping_at_that_power_factor_per_cm3": {"300 K": 1e+21, "600 K": 1e+21, "900 K": 1e+21}, "seebeck_coefficient_at_that_power_factor_microvolt_per_K": {"300 K": 217, "600 K": 231, "900 K": 243}, "gap_of_these_bands_eV": 4.38}, "structure": {"cell": {"a": 8.614, "b": 11.151, "c": 7.241}, "sites": [["Bi", "4a", 0.1401, 0, 0], ["P", "4a", 0.7451, 0, 0], ["P", "8c", 0.0101, 0.3246, 0.4542], ["O", "4b", 0, 0.378, 0.25], ["O", "8c", 0.0181, 0.1942, 0.041], ["O", "8c", 0.1336, 0.3914, 0.9511], ["O", "8c", 0.1562, 0.3713, 0.5387], ["O", "8c", 0.1616, 0.0238, 0.6711]], "relaxed_in": "r²SCAN", "starting_structure": "a calculated one from the Alexandria database"}, "ground_state": {"method": "r²SCAN", "program": "dft", "energy_above_hull_meV_per_atom": 6, "magnetic_order": "none"}, "notes_on_the_results": {"notes": ["The holes are so heavy that they may hop rather than move in bands, which the calculation assumes.", "The bands have a gap of 4.38 eV, against a gap of 5.50 eV without spin–orbit coupling.", "Within 0.3 eV of their top, the valence bands have maxima at a point near k = (0, 0.47, 0.42) (2 valleys, in one spin–orbit branch), at a point near k = (0, 0.47, 0.5) (2 valleys, in one spin–orbit branch), at the zone-boundary point k = (0, 0, 0.5) (one valley, 0.02 eV lower), at a point near k = (0.6, 0, 0.38) (2 valleys, in one spin–orbit branch, 0.24 eV lower) and further off at other points. Here k is in the reciprocal axes of the conventional cell. Valleys with a barrier of under 15 meV between them count as one. Where the coupling parts the spins, a valley that is named for a point may lie beside it.", "The highest power factor is sought among the dopings of 10¹⁷ to 10²¹ per cm³ that give the coefficient the carriers' own sign, and leave the Fermi level within 0.5 eV of the gap. At 300, 600 and 900 K it is still rising at one of those limits.", "The remaining notes are on the crystal's structure and ground state.", "The crystal lies 6 meV per atom above another structure of this formula, a measured one (COD 2106720) in space group P2_1/c.", "Without spin–orbit coupling, a wide gap in r²SCAN of an oxide of Bi is typically within about 10% of the measured edge of absorption."]}, "run_times": {"this_property": ["r²SCAN+SOC single point with band energies, 3 runs (26 atoms, 32 k-points): from 37 s (bands at 24 k-points) to 2.1 min (bands at 98 k-points) on 16 vCPUs (Intel Xeon), summing to 3.7 min.", "BoltzTraP2, band interpolation and Boltzmann transport (26 atoms, 30 bands, 118 irreducible k-points): 5 s on 4 vCPUs (AMD EPYC).", "BoltzTraP2, band interpolation and search for valleys (26 atoms, 30 bands, 118 irreducible k-points): 2 s on 4 vCPUs (AMD EPYC).", "Together these used 59 vCPU-minutes."]}}